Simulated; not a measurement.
{"formula": "PtGa2Al6", "space_group": "Immm", "property": "orbital make-up of the electronic states", "method": {"name": "r²SCAN, with Löwdin's projections of the states", "program": "our DFT code", "known_error": "In our tests on 61 crystals, our DFT code and VASP agreed within 0.05 eV on a centre and 1 point on a share nine times in ten, but another choice of orbitals often changes a share by 10 to 60% of itself, and typically moves a centre by 0.1 eV, or by 0.3 for an early metal's d and 0.7 for a metal's p."}, "notes": ["Our DFT code projects the states on free atoms' orbitals, made orthogonal by Löwdin's method, and our own script averages over energy, so counts and shares are approximate.", "A shell's centre is the mean energy of the middle 80% of its filled states, over all its element's atoms, and its marks are the means around their 10% and 90% points. Its count includes its share of the bonds, so a formally empty shell has one too.", "Energies are from the Fermi level, and states are counted down to −12 eV, or −17 for Ga 4s, Ga 4p and Al 3p. A shell may have gaps between its marks, so its centre is a mean and needn't be a level. Weight in a distant band can pull a mark far out, and the centre too.", "Densities of states are of both spins, and are converged to about 5%, except beside narrow peaks and in dips. Those at the Fermi level are averaged over about 0.1 eV, so beside a steep edge they take in its tail.", "The rest of the states lies in shells that aren't named, such as most elements' outer s, or in no orbital, as between the atoms. Most metals' empty p shells aren't projected on, so their neighbours' counts and shares take in part of that weight.", "These states are calculated without spin–orbit coupling, which would split Pt 5d."], "values": {"filled_shells": {"Pt 5d": {"electrons_per_atom": 9.0, "centre_eV": -5.11, "lower_mark_eV": -6.4, "upper_mark_eV": -3.4}, "Ga 4s": {"electrons_per_atom": 1.0, "centre_eV": -7.67, "lower_mark_eV": -10.6, "upper_mark_eV": -3.0}, "Ga 4p": {"electrons_per_atom": 2.7, "centre_eV": -3.96, "lower_mark_eV": -7.8, "upper_mark_eV": -1.1}, "Al 3p": {"electrons_per_atom": 1.9, "centre_eV": -4.39, "lower_mark_eV": -9.2, "upper_mark_eV": -1.1}}, "states_at_the_fermi_level_per_eV_per_atom": 0.22, "mean_states_per_eV_per_atom_in_ranges_from_the_fermi_level": {"−1.5 to 0 eV": 0.25, "−0.3 to 0 eV": 0.21, "0 to 0.3 eV": 0.23, "0 to 1.5 eV": 0.31}, "shares_at_the_fermi_level_percent": {"Al 3p": 41, "Ga 4p": 18, "Pt 5d": 6, "Ga 4s": 2, "the rest": 34}, "states_at_the_fermi_level_per_eV_per_atom_of_its_element": {"Pt 5d": 0.12, "Ga 4s": 0.021, "Ga 4p": 0.18, "Al 3p": 0.14}}, "structure": {"cell": {"a": 4.3, "b": 5.915, "c": 12.646}, "sites": [["Pt", "2a", 0, 0, 0], ["Ga", "4i", 0, 0, 0.332], ["Al", "4h", 0, 0.2629, 0.5], ["Al", "8l", 0, 0.2479, 0.1614]], "relaxed_in": "r²SCAN", "starting_structure": "a calculated one from the Alexandria database"}, "ground_state": {"method": "r²SCAN", "program": "our DFT code", "energy_above_hull_meV_per_atom": 24, "magnetic_order": "none"}, "notes_on_the_results": {"notes": ["Within 1.5 eV of the Fermi level the density of states, per eV and atom and averaged over about 0.1 eV, is highest (0.41) at the upper end of that range. Within 1.5 eV of the Fermi level it is lowest (0.18) at −0.45 eV."]}, "run_times": {"this_property": ["Our DFT code, r²SCAN single point with density of states (9 atoms, 9×9×9 k-mesh, 16×16×16 k-mesh for the density of states): 22 s on 16 vCPUs (AMD EPYC)."]}}